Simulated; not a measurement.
{"formula": "Y2Pd4In3", "space_group": "Cmce", "property": "optical response and colour of a metal", "method": {"name": "r²SCAN", "program": "dft", "known_error": "In our tests on 21 metals, its reflectance near 633 nm missed the measured one by 4 percentage points in the median, but by 19 to 28 in copper, TiN and AuAl₂, and in an earlier test by 38 in VN."}, "notes": ["The spectrum is that of independent particles, without local fields or spin–orbit coupling. The free electrons' damping isn't calculated, but taken as 0.1 eV. The transitions between bands are smeared by 0.1 eV, and their lifetimes, which would smooth peaks and dips, are left out.", "A reflectance is a flat surface's at normal incidence, and the colour is that of its mirror reflection in daylight. They and ε are means over polarisations. The film is free-standing and has that mean ε, and the sunlight is AM1.5G. The sphere is far smaller than the wavelength, and a value for a range is a mean over photon energy.", "The lowest plasmon is taken as the first energy at which ε₁ rises through zero with an ε₂ under 2, or under 5 if that zero is sharp. The strongest peak of energy loss can lie far higher. Over 8 eV ε₁ often grazes zero, so the plasmon can be many eV wide, and another zero could have counted. Its energy hasn't been tested against measurement."], "structure": {"cell": {"a": 5.889, "b": 16.681, "c": 7.454}, "sites": [["Y", "8f", 0, 0.1025, 0.4147], ["Pd", "8e", 0.25, 0.4284, 0.25], ["Pd", "8f", 0, 0.1654, 0.0242], ["In", "4a", 0, 0, 0], ["In", "8e", 0.25, 0.2631, 0.25]], "relaxed_in": "r²SCAN", "starting_structure": "a guess, made by putting other elements into a known structure and scaling its cell"}, "values": {"unscreened_plasma_energy_of_free_electrons_eV": 3.88, "least_unscreened_plasma_energy_over_polarisations_eV": 3.7, "polarisation_of_plasmon_and_onset": "none, as they are those of the mean ε", "lowest_plasmon_eV": 11.72, "interband_onset_eV": null, "reflectance_percent": {"450 nm": 45, "550 nm": 52, "633 nm": 59, "650 nm": 60}, "permittivity_at_633_nm": {"ε1": -6.3, "ε2": 13}, "interband_ε2": {"0.5 eV": 86, "0.75 eV": 54, "1 eV": 32, "1.25 eV": 27, "1.5 eV": 19, "2 eV": 13, "3 eV": 8.6, "5 eV": 6.5}, "plasmonic_quality_−ε1/ε2_at_633_nm": 0.49, "colour_CIELAB": {"L*": 78, "a*": 4, "b*": 8, "C*": 9}, "sunlight_absorbed_by_an_opaque_piece_percent": 37, "daylight_through_a_10_nm_film_percent": 36, "width_of_hyperbolic_range_eV": 0.0, "absorption_of_a_small_sphere_in_water_um2_per_um3": {"400 to 700 nm": 24, "700 to 1350 nm": 5.4}, "mean_interband_ε2_from_800_to_2500_nm": 40}, "ground_state": {"method": "r²SCAN", "program": "dft", "energy_above_hull_meV_per_atom": 59, "magnetic_order": "none"}, "notes_on_the_results": {"notes": ["The free electrons' plasma energy is 3.88 eV (3.7 along a, 4.1 along b and 3.8 along c). The mean ε₁ first rises through zero at 3.15 eV, but with an ε₂ of 8.8 that is too damped to count as a plasmon. The lowest zero that is sharp, or has little loss, is the plasmon at 11.72 eV.", "The mean ε₂ of the transitions between bands is already over 1 at 0.3 eV, the lowest energy that is looked at, so no onset is given. A clear window, in which it stays under 1 just above the plasmon, is looked for only where the plasmon lies under 5 eV.", "At 633 nm, depending on the polarisation, it reflects 56% along a, 63% along b and 60% along c, a contrast of 7 points.", "The absorption of a small sphere of it in water has no strong, clear peak between 0.5 and 5 eV, but rises to 76 μm² per μm³ by 5 eV. The sphere's plasmon needs ε₁ near −3.5 and a small ε₂.", "From 2.95 eV to 4.08 eV, ε₁ is negative for one polarisation and positive for another. But to count as hyperbolic it has to be larger in size than ε₂ in both, and no such range is 0.05 eV wide. Within that stretch it comes nearest at 3.28 eV, where ε is −2.0 + 8.6i along a, 1.6 + 8.7i along b and 0.89 + 9.9i along c."]}, "run_times": {"this_property": ["r²SCAN single point with independent-particle optics (18 atoms, 162 k-points, 300 bands, k·p interpolation between the k-points): 2.3 min on 16 vCPUs (Intel Xeon)."]}}